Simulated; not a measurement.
{"formula": "AlN", "space_group": "P6_3mc", "property": "the optical frequencies, with the atoms that move in each", "method": {"name": "lattice dynamics at Γ, starting from the crystal as relaxed in optB86b-vdW", "program": "VASP 6.6.1", "run_in": "optB86b-vdW", "as_run": ["VASP calculated the vibrations at Γ from displacements in optB86b-vdW, for the relaxed crystal."], "in_general": "The harmonic frequencies at the zone centre of the primitive cell are calculated in the ground state's own method and magnetic order, for a metal or an insulator. They leave out the longitudinal shift, anharmonicity and the rest of the zone, so they can't show that a crystal is stable. Against 15 or more crystals' measurements, r²SCAN's and HSE06's highest frequency was typically 2 or 3% off, more if soft. Our DFT code gives the force constants, or VASP the forces on displaced atoms, from which our own scripts take them. The scripts impose the crystal's symmetry and the acoustic sum rule, and find the modes."}, "notes": ["VASP calculated the vibrations at Γ from displacements in optB86b-vdW, for the relaxed crystal."], "values": {"lowest_optical_vibration_at_Γ_in_cm⁻¹": 237, "highest_vibration_at_Γ_without_the_longitudinal_shift_in_cm⁻¹": 715}, "structure": {"cell": {"a": 3.121, "c": 5.004}, "sites": [["Al", "2b", "1/3", "2/3", 0], ["N", "2b", "1/3", "2/3", 0.3815]], "relaxed_in": "optB86b-vdW", "starting_structure": "a measured one from the Crystallography Open Database"}, "notes_on_the_results": {"notes": ["Optical vibrations at Γ in cm⁻¹, each with the element that has the largest share of its kinetic energy: 237 (×2, 71% Al), 544 (100% Al), 608 (66% N), 651 (×2, 71% N), 662 (×2, 66% N), 715 (100% N). In a polar crystal these are the transverse frequencies.", "Each element's frequency in cm⁻¹, if one of its atoms moved in every primitive cell, all in step, with the other atoms held, as a root mean square over sites and directions: Al 418 and N 572. That leaves out the forces between an atom and its own copies, the nearest 3.1 Å away, so an atom that moved alone could be far faster. The root mean square of all the frequencies at Γ, with the three acoustic ones as zero, is 501 cm⁻¹."]}, "run_times": {"this_calculation": ["VASP, optB86b-vdW forces in one displaced cell for Γ phonons, 4 runs (4 atoms, 320 k-points): 20 to 29 s each on 16 vCPUs, summing to 99 s."]}}